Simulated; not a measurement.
{"formula": "KNaAl2H8", "space_group": "R-3m", "property": "electric field gradients and quadrupole couplings", "method": {"name": "r²SCAN", "program": "dft", "known_error": "In our tests on 74 crystals, 83 quadrupole couplings of various elements lay typically 10% from the measured ones, and within 25% four times in five, though small ones can be far off."}, "notes": ["The gradients are for atoms at rest. Vzz is the tensor's principal value of largest size. A coupling is the size of eQVzz/h, for the isotope's tabulated quadrupole moment Q (Stone, IAEA, INDC(NDS)-0833, 2021). A site's number counts its element's sites in the structure's order.", "Our tests had no ²H.", "The remaining notes are on the crystal's structure and ground state.", "The gap in r²SCAN is typically 20 to 30% too narrow, by our tests."], "values": {"sites": {"K": {"Vzz_1e21_V_per_m2": -0.77, "asymmetry": 0.0, "isotope": "39K", "quadrupole_coupling_size_MHz": 1.13, "highest_NQR_line_MHz": 0.563}, "Na": {"Vzz_1e21_V_per_m2": -0.62, "asymmetry": 0.0, "isotope": "23Na", "quadrupole_coupling_size_MHz": 1.55, "highest_NQR_line_MHz": 0.775}, "Al": {"Vzz_1e21_V_per_m2": 0.025, "asymmetry": 0.0, "Vzz_axis": "along c (towards a neighbouring H)", "isotope": "27Al", "quadrupole_coupling_size_MHz": 0.088, "highest_NQR_line_MHz": 0.026}, "H1": {"Vzz_1e21_V_per_m2": 1.01, "asymmetry": 0.0, "isotope": "2H", "quadrupole_coupling_size_MHz": 0.07, "highest_NQR_line_MHz": 0.052}, "H2": {"Vzz_1e21_V_per_m2": 0.89, "asymmetry": 0.08, "isotope": "2H", "quadrupole_coupling_size_MHz": 0.061, "highest_NQR_line_MHz": 0.047}}}, "structure": {"cell": {"a": 5.466, "c": 18.911}, "sites": [["K", "3a", 0, 0, 0], ["Na", "3b", 0, 0, 0.5], ["Al", "6c", 0, 0, 0.2282], ["H", "6c", 0, 0, 0.1425], ["H", "18h", 0.1718, 0.8282, 0.4099]], "relaxed_in": "r²SCAN", "starting_structure": "a calculated one from the Open Quantum Materials Database"}, "ground_state": {"method": "r²SCAN", "program": "dft", "energy_above_hull_meV_per_atom": 6, "magnetic_order": "none"}, "notes_on_the_results": {"notes": ["By Löwdin's projections, Al's p orbital along the axis of Vzz holds 0.63 electrons, and the two across it 0.66 each on average. These counts move charge from anions to cations, so they compare only between sites with like neighbours, and to about 0.03 electron. In our tests an imbalance of under 0.2 electron followed the gradient poorly."]}, "run_times": {"this_property": ["r²SCAN single point with electric field gradients (12 atoms, 245 k-points): 2 s on 4 vCPUs (AMD EPYC).", "r²SCAN single point (12 atoms, 245 k-points): 4 s on 4 vCPUs (AMD EPYC).", "Together these used 24 vCPU-seconds."]}}